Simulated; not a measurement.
{"what": "The passage of one He atom from the gas through monolayer 1H-WSe₂ with no defect.", "series": ["Gases through monolayer 1H-WSe₂ with no defect (the gas changes)", "He through openings in monolayer 1H-WSe₂ (the opening changes)", "He through sheets with no defect (the sheet changes)"], "method": "Plane-wave PAW DFT in VASP 6.6.1, with Gaussian smearing of 0.01 eV, and a correction of the energy for the cell's dipole. Structures, and every value that names no other method, are from r²SCAN+rVV10 on Γ alone, at its own lattice constant. Structures, paths and vibrations are on quicker settings (450 eV, coarser grids and softer datasets), and the values under energies are single points at 500 eV. At each minimum and top the next lower total moment was tried too. So was the next higher, if the free guest and the empty sheet have that much, if moments were opposed, or if the gap for turning a spin was under 1.2 eV. Where a low-lying state had two or more unpaired electrons on separate atoms, one start with those opposed was tried as well. The values of HSE06+D3(BJ), rev-vdW-DF2, RPBE+D3(0) are single points at those structures, from r²SCAN+rVV10's lowest spin state and any of another total within 0.4 eV, and not their own minima or saddles. HSE06's coarse exchange grid moves a helium atom's energy with its place, so each of its values counts from the lone atom at that same place. D3 is added by the library dftd3, with no three-body term. Each value under energies includes the change that r²SCAN+rVV10 gave on a shifted 2×2 k-mesh. The periodic cell is neutral, with one guest, and the sheet free-standing, with no substrate or field. Spin is collinear, with no spin–orbit coupling. Energies are static, with no zero-point or thermal terms, except where they say so.", "search": "The learned potential PET-MAD-S 1.6 proposed the structures. It relaxed the gas from 36 random places and turns within the sheet, each at a fixed height and within 2.1 Å of the cell's middle, and from ten above it. From 6 of the lowest of those in which the gas and the sheet stayed whole, it pulled the gas out to both sides, which gave 6 whole ways through. r²SCAN+rVV10 followed the lowest from end to end, by our own optimiser: each image was relaxed across the path, with a spring to its proposed place, and the saddles of any highest humps were then converged with no spring. A saddle's order was tested only in the gas's own vibrations. Minima were relaxed in r²SCAN+rVV10 with every atom free and the cell fixed. No way was tried on which the gas comes out in pieces or changes atoms with the sheet, and reactions weren't searched for, so a lower route or minimum may exist.", "lab_check": "This kind missed four of its five marks against measurements, in r²SCAN+rVV10, one of them only for want of two rates. The barriers out of bilayer silica's cage for Ar, Kr and Xe are 1% under, 11% over and 22% over those that we infer from release temperatures on Ru (Zhong et al., Adv. Funct. Mater. 29, 1806583), so their rise from Ar to Xe is 57% too steep. Ten wells on graphene are 19% deeper in all than values scaled from graphite's, and neon's twice as deep. Three wells' heights are within 4%. Of twelve measured limits on rates through perfect sheets, ten are met, and for two we have no rate. We found no measured barrier for a known vacancy, boundary or hole, so those are unchecked.", "known_errors": "The search can miss a lower path or minimum. Eight random cases were searched again, harder and from another seed: seven gave the same within 2 meV, and one a top 16% higher. In cells 1.8 times as large, three cases on graphene and h-BN had tops and wells within 7%. The other functionals are at the main one's lattice constant, so part of their spread is strain. In graphene and h-BN, RPBE gains about 0.8 eV for each Å by which the sheet's bonds lengthen in all, which can be most of a low barrier, and rev-vdW-DF2 a third of that. On the chalcogenides that turns the relaxations' noise into up to 0.01 eV, or all of helium's well. ", "definitions": "Energies count from the free, relaxed gas and the empty sheet, unless they say otherwise. The path runs from above the sheet to below it. A height is that of the gas's centre of mass over the sheet's middle plane, as that lies about the opening. A well is a minimum in which the gas is whole, and none of its atoms lies within 1.2 times their covalent radii's sum of one of the sheet's. A minimum that fails that test counts as bonded, but for a noble gas's. The energy that is simply called the well's is that of the lowest before the path's first hump, or where the faces are alike, of any deeper one after its last, whose mirror image would come first. One within the opening is any between the first and last humps, and can lie outside the sheet. The contacts are the shortest, and the tightest for the atoms' covalent radii, and needn't be whole shells. An element's widening is the mean move, away from the gas and within the sheet's plane, of its atom that is nearest to the gas and any up to 0.3 Å further.", "empty_sheet": {"cell": "W27Se54", "lattice_constant_A": 3.304, "faces_are_alike": true, "widest_straight_channel_radius_to_the_nuclei_A": 1.91, "cell_moment_muB": 0, "gap_between_the_cells_levels_at_Γ_eV": {"r²SCAN+rVV10": 1.68, "HSE06+D3(BJ)": 2.03}}, "free_gas": {"moment_muB": 0}, "energies": {"top_over_the_free_gas_eV": {"r²SCAN+rVV10": 5.06, "HSE06+D3(BJ)": 5.08, "rev-vdW-DF2": 4.93, "RPBE+D3(0)": 5.1}, "well_over_the_free_gas_eV": {"r²SCAN+rVV10": -0.011, "HSE06+D3(BJ)": -0.012, "rev-vdW-DF2": -0.028, "RPBE+D3(0)": -0.039}, "well_within_the_opening_over_the_free_gas_eV": {"r²SCAN+rVV10": 4.73, "HSE06+D3(BJ)": 4.72, "rev-vdW-DF2": 4.8, "RPBE+D3(0)": 4.92}, "top_over_the_well_eV": {"r²SCAN+rVV10": 5.07, "HSE06+D3(BJ)": 5.09, "rev-vdW-DF2": 4.96, "RPBE+D3(0)": 5.14}, "top_over_the_well_within_the_opening_eV": {"r²SCAN+rVV10": 0.33, "HSE06+D3(BJ)": 0.37, "rev-vdW-DF2": 0.13, "RPBE+D3(0)": 0.19}}, "agreement": {"top_over_the_free_gas": "The 4 functionals span 0.17 eV (3% of r²SCAN+rVV10's value), and agree on the sign.", "well_over_the_free_gas": "The 4 functionals span 0.028 eV (255% of r²SCAN+rVV10's value), and agree on the sign."}, "the_gas's_vibrations_per_cm": {"about": "Harmonic, with the sheet held still, and negative where imaginary. Those under about 100 are within the noise.", "at_the_top": [667, 890], "along_the_path": -309}, "what_zero_point_energy_would_add_to_the_top_eV": 0.097, "rates": {"about": "Passages a second through one opening, from the gas at 1 bar, by harmonic transition-state theory with no tunnelling: the prefactor times exp(−top/kT). The prefactor has the ideal gas's free energy, and its vibrations and zero-point energy, free and at the top, with the sheet held still and soft or imaginary modes taken as at least 50 cm⁻¹. It counts one saddle, however many alike there are, and assumes that the opening is empty, so it's rough, by a factor of ten or more. A method whose rate would exceed that at which the gas arrives at the channel is left out.", "at_25_C": {"the_gas's_entropy_J_per_mol_K": 126, "log10_of_arrivals_per_s": 8.9, "log10_of_the_prefactor_per_s": 5.7, "log10_of_the_rate_per_s": {"r²SCAN+rVV10": -79.8, "HSE06+D3(BJ)": -80.2, "rev-vdW-DF2": -77.7, "RPBE+D3(0)": -80.5}, "spread_in_decades": 2.9}, "at_400_C": {"the_gas's_entropy_J_per_mol_K": 143, "log10_of_arrivals_per_s": 8.8, "log10_of_the_prefactor_per_s": 6.2, "log10_of_the_rate_per_s": {"r²SCAN+rVV10": -31.7, "HSE06+D3(BJ)": -31.8, "rev-vdW-DF2": -30.7, "RPBE+D3(0)": -32.0}, "spread_in_decades": 1.3}}, "well_before_the_top": {"height_A": 5.11, "closest_contacts_A": ["He to Se 3.94", "He to Se 3.94", "He to Se 3.94"], "bader_charge_e": 0.0, "largest_move_of_a_sheet_atom_A": 0.0, "cell_moment_muB": 0, "gap_between_the_cells_levels_at_Γ_eV": {"r²SCAN+rVV10": 1.68, "HSE06+D3(BJ)": 2.03}}, "well_within_the_opening": {"height_A": 0.0, "closest_contacts_A": ["He to W 1.77"], "bader_charge_e": -0.09, "widening_A": {"W": 0.2}, "largest_move_of_a_sheet_atom_A": 0.25, "cell_moment_muB": 0, "largest_opposed_moments_in_the_atoms'_spheres_muB": {"r²SCAN+rVV10": [0.61, -0.6], "HSE06+D3(BJ)": [0.68, -0.68], "rev-vdW-DF2": [0.32, -0.32], "RPBE+D3(0)": [0.44, -0.44]}, "gap_between_the_cells_levels_at_Γ_eV": {"r²SCAN+rVV10": 0.92, "HSE06+D3(BJ)": 1.49}}, "top_of_the_path": {"height_A": 0.72, "closest_contacts_A": ["He to W 1.84"], "bader_charge_e": -0.12, "widening_A": {"W": 0.13}, "largest_move_of_a_sheet_atom_A": 0.23, "cell_moment_muB": 0, "largest_opposed_moments_in_the_atoms'_spheres_muB": {"HSE06+D3(BJ)": [0.51, -0.51]}, "gap_between_the_cells_levels_at_Γ_eV": {"HSE06+D3(BJ)": 1.4}, "energy_of_deforming_the_sheet_alone_eV": 0.99}, "path": {"about": "In r²SCAN+rVV10 on the quicker settings and the coarser mesh, with the smearing's entropy. Here energies count from the first image, in which the gas is already near the sheet, at about -0.01 eV from the free gas. The images include the saddles that were climbed. The others are only roughly relaxed, on springs, and can lie a few per cent over those. Of two humps that mirror each other only one was climbed. ", "images_height_A": [4.66, 4.14, 3.62, 3.1, 2.57, 2.05, 1.52, 1.01, 0.72, 0.0, -0.5, -0.99, -1.51, -2.04, -2.56, -3.08, -3.61, -4.14, -4.66], "images_eV": [0.0, 0.04, 0.19, 0.59, 1.32, 2.39, 3.67, 4.75, 5.01, 4.77, 4.98, 4.76, 3.7, 2.42, 1.34, 0.6, 0.19, 0.04, 0.0], "saddles": [{"height_A": 0.72, "eV": 5.01}]}, "structures": {"about": "Cartesian positions in Å, from r²SCAN+rVV10, of the guest and then of 24 of the sheet's atoms about its way.", "cell": [[14.869, 8.585, 0.0], [-14.869, 8.585, 0.0], [0.0, 0.0, 17.0]], "empty": ["W 3.30 1.91 0.00", "W 0.00 1.91 0.00", "Se 1.65 0.95 1.66", "Se 1.65 0.95 -1.66", "Se 0.00 3.82 1.66", "Se 0.00 3.82 -1.66", "W -3.30 -3.82 0.00", "Se -1.65 -4.77 1.66", "Se -1.65 -4.77 -1.66", "W 0.00 -3.82 0.00", "W -1.65 -0.95 0.00", "Se 0.00 -1.91 1.66", "Se 0.00 -1.91 -1.66", "W 1.65 -0.95 0.00", "Se 3.30 -1.91 1.66", "Se 3.30 -1.91 -1.66", "W -4.96 -0.95 0.00", "Se -3.30 -1.91 1.66", "Se -3.30 -1.91 -1.66", "Se -4.96 0.95 1.66", "Se -4.96 0.95 -1.66", "W -3.30 1.91 0.00", "Se -1.65 0.95 1.66", "Se -1.65 0.95 -1.66"], "well_before_the_top": ["He 0.00 -0.01 5.11", "W 3.30 1.91 0.00", "W 0.00 1.91 0.00", "Se 1.65 0.95 1.66", "Se 1.65 0.95 -1.66", "Se 0.00 3.82 1.66", "Se 0.00 3.82 -1.66", "W -3.30 -3.82 0.00", "Se -1.65 -4.77 1.66", "Se -1.65 -4.77 -1.66", "W 0.00 -3.82 0.00", "W -1.65 -0.95 0.00", "Se 0.00 -1.91 1.66", "Se 0.00 -1.91 -1.66", "W 1.65 -0.95 0.00", "Se 3.30 -1.91 1.66", "Se 3.30 -1.91 -1.66", "W -4.96 -0.95 0.00", "Se -3.30 -1.91 1.66", "Se -3.30 -1.91 -1.66", "Se -4.96 0.95 1.66", "Se -4.96 0.95 -1.66", "W -3.30 1.91 0.00", "Se -1.65 0.95 1.66", "Se -1.65 0.95 -1.66"], "well_within_the_opening": ["He -0.29 -0.17 0.00", "W 3.31 1.91 0.00", "W 0.01 2.16 0.00", "Se 1.63 0.94 1.61", "Se 1.63 0.94 -1.61", "Se 0.00 3.92 1.74", "Se 0.00 3.92 -1.74", "W -3.32 -3.81 0.00", "Se -1.66 -4.78 1.66", "Se -1.66 -4.78 -1.66", "W 0.02 -3.87 0.00", "W -1.82 -1.05 0.00", "Se 0.01 -1.95 1.64", "Se 0.01 -1.95 -1.64", "W 1.87 -1.07 0.00", "Se 3.40 -1.97 1.74", "Se 3.40 -1.97 -1.74", "W -4.96 -0.97 0.00", "Se -3.37 -1.95 1.72", "Se -3.37 -1.95 -1.72", "Se -4.96 0.95 1.66", "Se -4.96 0.95 -1.66", "W -3.35 1.95 0.00", "Se -1.68 0.98 1.64", "Se -1.68 0.98 -1.64"], "top_of_the_path": ["He -0.29 -0.17 0.78", "W 3.31 1.91 0.02", "W 0.00 2.09 0.06", "Se 1.67 0.96 1.69", "Se 1.62 0.94 -1.56", "Se 0.00 3.94 1.72", "Se 0.00 3.87 -1.69", "W -3.31 -3.81 0.03", "Se -1.65 -4.81 1.67", "Se -1.66 -4.76 -1.66", "W 0.02 -3.90 0.01", "W -1.76 -1.02 0.08", "Se 0.08 -2.11 1.74", "Se -0.01 -1.90 -1.54", "W 1.81 -1.04 0.06", "Se 3.41 -1.97 1.72", "Se 3.35 -1.94 -1.69", "W -4.96 -0.96 0.03", "Se -3.37 -1.94 1.75", "Se -3.32 -1.92 -1.63", "Se -5.00 0.97 1.67", "Se -4.96 0.94 -1.66", "W -3.37 1.97 0.01", "Se -1.79 1.12 1.74", "Se -1.65 0.94 -1.54"]}, "run_times": ["r²SCAN+rVV10 relaxations of the perfect sheet's unit in VASP, at eight lattice constants (3 atoms): 619 s on 32 vCPUs (AMD EPYC).", "r²SCAN+rVV10 relaxation in VASP, with any trials of other spin states, 5 runs (81 to 82 atoms): 376 to 8,928 s each on 32 vCPUs (AMD EPYC, Intel Xeon).", "a search for resting places and paths, by the learned potential PET-MAD-S 1.6 (82 atoms): 448 s on 8 vCPUs (AMD EPYC).", "r²SCAN+rVV10 relaxation of one image across its path, in VASP, 19 runs (82 atoms): 462 to 1,522 s each on 16 vCPUs (AMD EPYC, Intel Xeon).", "r²SCAN+rVV10 search for a saddle in VASP, with the guest's vibrations and any trials of other spin states there (82 atoms): 4,018 s on 32 vCPUs (Intel Xeon).", "single points in VASP, with any trials of other spin states, by r²SCAN+rVV10, rev-vdW-DF2, RPBE+D3(0), 4 runs (81 to 82 atoms): 3,716 to 12,838 s each on 16 vCPUs (AMD EPYC, Intel Xeon).", "single points in VASP, with any trials of other spin states, by r²SCAN+rVV10, HSE06+D3(BJ), 4 runs (81 to 82 atoms): 2,302 to 15,741 s each on 32 vCPUs (AMD EPYC).", "single points in VASP, with any trials of other spin states, by r²SCAN+rVV10, HSE06+D3(BJ), 4 runs (1 atoms): 146 to 221 s each on 8 vCPUs (AMD EPYC, Intel Xeon).", "single points in VASP, with any trials of other spin states, by r²SCAN+rVV10 (81 atoms): 951 s on 16 vCPUs (AMD EPYC).", "single points in VASP, with any trials of other spin states, by r²SCAN+rVV10, rev-vdW-DF2, RPBE+D3(0) (1 atoms): 256 s on 8 vCPUs (Intel Xeon).", "single points in VASP, with any trials of other spin states, by r²SCAN+rVV10 (1 atoms): 49 s on 8 vCPUs (AMD EPYC)."]}